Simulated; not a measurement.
{"material": "amorphous TiO₂", "defect": "Cd in place of Ti", "method": "These results are calculated by density functional theory, in the hybrid HSE06 unless a key names another functional. The film is modelled by 6 periodic cells, with no surface, which were chosen from 8 for a low energy and a wide gap. First the learned potential PET-MAD-S 1.6 quenched them from the melt at about 50 K/ps, with springs to keep hot anions from pairing. r²SCAN then aged each by keeping whichever of over 100 local disturbances lowered it, and r²SCAN+rVV10 relaxed it to zero stress. Plain r²SCAN then relaxed its atoms once more. Each site is a random Ti atom of a cell. The film only relaxes about the defect, and isn't melted or annealed with it, so an impurity that was there during growth may be bonded otherwise. Our plane-wave PAW DFT code relaxed each charge at fixed volume and spin, first in r²SCAN (500 eV) from distorted starts and from the neighbouring charges' structures, and then in HSE06 (450 eV) from the best of those, at Γ. Spin–orbit coupling and zero-point motion are left out. Charged cells have Kumagai and Oba's correction, and vertical levels that of Gake et al., both in our own code, with the film's dielectric constants from perturbation theory in r²SCAN, at Γ in one to three of its cells.", "known_error": "In our tests, mostly on vacancies, H and main-group guests in oxides and nitrides, a site's thermodynamic level in HSE06 moved by 0.05 eV in VASP at the same structures (root mean square), by 0.2 in a cell four times as large, and by 0.2 with 60% more starts, which moved a mean of six sites by 0.1. Most hardly moved, and a few by 1 eV or more. Those starts moved HSE06's vertical levels by 0.4 eV, and formation energies in both HSE06 and r²SCAN by 0.2, apart from two sites in Si₃N₄. Where we compared them, HSE06's gaps of such cells lay from about 1.5 eV under measured ones (SiO₂ and AlN) to about 1 over (Nb₂O₅), so whether a level near an edge is in a real film's gap isn't settled.", "check_against_measurements": "In HSE06, eleven vertical levels in amorphous oxides were 0.9 eV from measured absorption, photoemission and detrapping energies (root mean square), which misses our bar of 0.6, though an absorption also has the attraction that these leave out. The error in a change was 1.2 eV, against 2.1 for predicting none. HSE06's thermodynamic levels in two silicate glasses failed against redox potentials in melts: under 80% of pairs were in order, and changes were worse than predicting none. A melt compensates each charge and these cells don't, and the errors follow the defect's charge, by about 1 eV for each unit.", "definitions": "A level is the Fermi level at which two relaxed charges are equal in energy, whatever barrier lies between them. A vertical level keeps the atoms of its first charge, and has no attraction between electron and hole. Each method's edges are its own highest filled and lowest empty levels of the same cell with nothing added. They can be tail states, and they and the film's own traps can lie on the miscoordinated atoms that a fast quench leaves. U is the level at which a charge gains an electron less that at which it loses one. It is given only at sites where every carrier is on or beside the defect, and the spin on the Cd changes in both steps with no bond between anions made or broken, so its mean needn't be the difference of the mean levels. A carrier counts as spread if under about half of it lies in a sphere of 15 atoms' volume. So small a cell can't hold a shallow, hydrogen-like state. A state with no unpaired electron is spin-restricted. Each method has its own state of each charge, which is the lowest that it found, except that one with a spread carrier has to be 0.7 eV lower to count, and one with a carrier trapped elsewhere 0.5 eV. Charges that weren't tried can be lower, as the film itself can trap further carriers. A bond is any contact within 0.45 Å of the covalent radii's sum that no third atom bridges at over 80°. Formation energies have the Fermi level at the method's own valence edge, and exchange atoms with hcp Cd and ω-Ti. They leave out what the glass itself gained, where undoing the defect shows a gain. If the Cd held all the change, its formal valence would be the charge plus 4. An atom's spin or share is that in its Voronoi cell.", "charges_tried": ["0", "−1", "−2"], "site": "2 of 6", "place_angstrom": [10.0, 9.93, 3.7], "bonds_of_the_Ti_that_was_there_in_r2scan": "O at 1.91, O at 1.92, O at 1.93, O at 1.97, O at 2.05, O at 2.08 Å", "the_host_cells_atoms_by_number_of_bonds_in_r2scan": {"O": {"2": 16, "3": 46, "4": 10}, "Ti": {"5": 8, "6": 26, "7": 2}}, "structure_before_relaxing_made_from_the_r2scan_host": {"lattice_angstrom": [[10.793, -0.065, -0.27], [-0.067, 10.968, -0.284], [-0.276, -0.288, 10.715]], "positions_angstrom": {"O1": [7.68, 6.9, 1.8], "O2": [7.91, 8.21, 5.47], "O3": [10.62, 1.47, -0.19], "O4": [2.48, 8.18, 9.56], "O5": [7.06, 0.1, 5.81], "O6": [9.34, 9.24, 10.44], "O7": [0.48, 2.34, 2.52], "O8": [8.64, 2.74, 4.87], "O9": [9.69, 10.28, 5.7], "O10": [10.11, 0.92, 4.14], "O11": [2.57, 9.88, 7.36], "O12": [8.84, 8.46, 7.78], "O13": [8.07, 4.98, 10.7], "O14": [4.33, 8.24, 6.93], "O15": [4.32, 9.82, 9.29], "O16": [4.97, 2.05, 4.67], "O17": [9.86, 8.01, 3.84], "O18": [8.25, 10.81, 8.24], "O19": [2.88, 0.3, 4.16], "O20": [3.62, 3.24, 7.32], "O21": [2.43, 6.11, 8.13], "O22": [8.29, 9.58, 2.93], "O23": [10.29, 6.23, 5.7], "O24": [3.7, 8.66, 4.06], "O25": [3.19, 6.56, 1.28], "O26": [7.42, 1.4, 3.32], "O27": [0.3, 3.58, 5.52], "O28": [8.16, 3.48, 1.76], "O29": [2.38, 2.29, 10.95], "O30": [8.43, 4.74, 6.47], "O31": [6.6, 2.62, 6.76], "O32": [1.12, 6.57, 0.01], "O33": [5.7, 4.17, 8.3], "O34": [7.05, 7.51, 9.61], "O35": [1.03, 5.68, 3.93], "O36": [1.36, 1.11, 6.26], "O37": [6.39, 9.19, 7.71], "O38": [5.96, 7.65, 3.84], "O39": [5.81, 10.2, 2.46], "O40": [5.01, 2.38, 9.98], "O41": [9.69, 2.17, 7.36], "O42": [9.18, 0.67, 1.75], "O43": [7.97, 2.4, 9.58], "O44": [7.0, 10.34, -0.1], "O45": [4.77, 6.48, 9.31], "O46": [5.75, 0.61, 8.55], "O47": [2.72, 3.16, 4.46], "O48": [0.59, 8.34, 7.14], "O49": [8.39, 5.83, 3.86], "O50": [1.73, 4.38, 1.92], "O51": [5.93, 4.85, 0.42], "O52": [4.22, 0.58, 0.74], "O53": [0.42, 10.17, 2.49], "O54": [2.4, 7.18, 5.72], "O55": [1.58, -0.3, 0.36], "O56": [0.13, 0.1, 8.54], "O57": [4.55, 3.57, 2.22], "O58": [5.46, 7.79, 1.02], "O59": [10.3, 5.99, 1.4], "O60": [1.02, 9.45, 4.84], "O61": [9.71, 6.04, 8.53], "O62": [3.93, 5.65, 4.1], "O63": [3.25, 9.34, 1.69], "O64": [4.84, 5.87, 6.65], "O65": [3.21, 4.57, 9.9], "O66": [4.19, 0.79, 6.79], "O67": [9.92, 4.03, 3.16], "O68": [1.45, 7.81, 3.03], "O69": [10.62, 3.69, 10.07], "O70": [6.11, 4.32, 4.86], "O71": [7.11, 6.44, 7.26], "O72": [6.73, 1.64, 0.95], "Ti73": [6.8, 1.71, 5.08], "Ti74": [9.37, 1.26, 8.88], "Ti75": [3.12, 1.49, 5.43], "Ti76": [2.88, 6.72, -0.52], "Ti77": [1.0, 2.9, 0.78], "Ti78": [0.69, 7.38, 4.84], "Ti79": [9.46, 4.66, 4.98], "Ti80": [4.55, 10.14, 7.52], "Ti81": [5.34, 11.38, 10.14], "Ti82": [0.75, 10.3, 6.89], "Ti83": [3.88, 4.9, 8.06], "Ti84": [4.17, 7.09, 5.09], "Ti85": [7.85, 7.73, 3.62], "Ti86": [5.73, 7.37, 8.01], "Ti87": [4.15, 3.65, 0.41], "Ti88": [9.19, 2.19, 3.0], "Ti89": [4.51, 3.84, 3.96], "Ti90": [1.5, 6.31, 1.97], "Ti91": [8.02, 9.75, 6.44], "Ti92": [6.54, 4.63, 6.6], "Ti93": [3.15, 10.07, -0.01], "Ti94": [9.02, 6.75, 7.08], "Ti95": [10.62, 10.78, 0.53], "Ti96": [1.13, 3.84, 3.64], "Ti97": [7.22, 3.37, 0.14], "Ti98": [9.9, 5.3, 10.18], "Ti99": [4.94, 8.68, 2.54], "Ti100": [7.38, 0.04, 2.01], "Ti101": [5.18, 2.3, 7.91], "Ti102": [2.29, 7.95, 7.55], "Ti103": [6.54, 6.63, 0.21], "Ti104": [10.45, 1.89, 5.76], "Ti105": [2.18, 9.62, 3.31], "Ti106": [7.88, 9.18, 9.34], "Ti107": [8.73, 5.3, 2.02], "Cd108": [10.0, 9.93, 3.7]}}, "gap_in_hse06_ev": 4.27, "gap_in_r2scan_ev": 3.01, "levels": [{"charges": "0/−1", "above_valence_edge_in_hse06_ev": 2.32, "below_conduction_edge_in_hse06_ev": 1.95, "above_valence_edge_in_r2scan_ev": 1.4, "notes_on_hse06": ["Here the spin changes on the atoms beside the Cd, and hardly on the Cd itself."]}, {"charges": "−1/−2", "above_valence_edge_in_hse06_ev": 1.27, "below_conduction_edge_in_hse06_ev": 3.01, "above_valence_edge_in_r2scan_ev": 0.64, "notes_on_hse06": ["Here the spin changes on the atoms beside the Cd, and hardly on the Cd itself."]}, {"charges": "0/−2", "above_valence_edge_in_hse06_ev": 1.79, "below_conduction_edge_in_hse06_ev": 2.48, "above_valence_edge_in_r2scan_ev": 1.02}], "vertical_levels": [{"from_charge": "−1", "to_charge": "−2", "above_valence_edge_in_hse06_ev": 2.82, "below_conduction_edge_in_hse06_ev": 1.45}], "states_in_hse06": [{"charge": "0", "unpaired_electrons": 0, "carriers": "on or beside the defect", "lowest_of_the_charges_tried_at_fermi_levels": "below 1.79 eV", "formation_energy_in_r2scan_ev": 8.14, "bonds_of_the_added_Cd": "O at 2.17, O at 2.21, O at 2.21, O at 2.28, O at 2.32, O at 2.47 Å", "new_bonds_between_anions": ["O2–O17 at 1.44 Å"], "other_minima": [{"uncorrected_energy_over_this_in_hse06_ev": 0.23, "unpaired_electrons": 0}, {"uncorrected_energy_over_this_in_hse06_ev": 1.1, "unpaired_electrons": 2, "carriers": "some trapped elsewhere in the film"}], "unpaired_electrons_tried_in_either_method": [0, 2], "starts": {"HSE06": 4, "r²SCAN": 19}, "largest_force_ev_per_angstrom": 0.031, "relaxed_positions_of_atoms_that_moved_over_0.15_angstrom": {"O1": [7.58, 6.7, 1.77], "O2": [8.49, 8.07, 5.25], "O7": [0.79, 2.26, 2.49], "O8": [8.29, 2.9, 4.73], "O9": [9.76, 10.5, 5.9], "O10": [10.14, 1.31, 4.25], "O17": [9.54, 8.07, 4.28], "O19": [3.0, 0.17, 4.19], "O20": [3.62, 3.26, 7.51], "O22": [8.02, 9.27, 2.6], "O24": [3.6, 8.47, 3.96], "O25": [3.02, 6.66, 1.38], "O26": [7.36, 1.15, 3.36], "O36": [1.52, 1.1, 6.27], "O39": [5.65, 10.17, 2.35], "O48": [0.65, 8.41, 7.34], "O53": [0.66, 10.33, 2.35], "O55": [1.57, -0.29, 0.19], "O56": [0.28, 0.31, 8.52], "O60": [1.12, 9.35, 4.96], "O65": [3.25, 4.67, 10.02], "O68": [1.07, 7.85, 3.06], "O70": [5.99, 4.43, 4.88], "O71": [7.07, 6.56, 7.03], "Ti75": [3.25, 1.42, 5.35], "Ti76": [2.75, 6.73, -0.45], "Ti85": [7.68, 7.62, 3.41], "Ti88": [8.97, 2.13, 3.03], "Ti90": [1.35, 6.34, 2.03], "Ti91": [8.21, 9.97, 6.59], "Ti99": [4.8, 8.65, 2.45], "Ti100": [7.36, -0.18, 1.99], "Ti104": [10.69, 1.88, 5.9], "Ti105": [2.04, 9.59, 3.37], "Cd108": [9.87, 10.15, 3.61]}}, {"charge": "−1", "unpaired_electrons": 1, "carriers": "on or beside the defect", "formation_energy_in_r2scan_ev": 9.54, "correction_included_in_hse06_ev": -0.03, "bonds_of_the_added_Cd": "O at 2.20, O at 2.23, O at 2.23, O at 2.26, O at 2.27, O at 2.45 Å", "atoms_with_most_spin": [{"atom": "O17", "spin": 0.8, "from_the_added_atom_angstrom": 2.2, "bonds": "Ti at 1.98, Ti at 2.16, Cd at 2.23 Å"}, {"atom": "O2", "spin": 0.14, "from_the_added_atom_angstrom": 3.0, "bonds": "Ti at 1.91, Ti at 1.91, Ti at 2.50 Å"}], "other_minima": [{"uncorrected_energy_over_this_in_hse06_ev": 0.16, "unpaired_electrons": 1, "carriers": "some trapped elsewhere in the film"}], "unpaired_electrons_tried_in_either_method": [1], "starts": {"HSE06": 3, "r²SCAN": 13}, "largest_force_ev_per_angstrom": 0.043, "relaxed_positions_of_atoms_that_moved_over_0.15_angstrom": {"O1": [7.61, 6.75, 1.78], "O2": [8.13, 8.28, 5.31], "O7": [0.78, 2.23, 2.47], "O8": [8.3, 2.89, 4.74], "O9": [9.76, 10.45, 5.91], "O10": [10.13, 1.28, 4.23], "O17": [9.84, 7.84, 3.76], "O22": [7.99, 9.3, 2.64], "O24": [3.62, 8.52, 4.0], "O26": [7.34, 1.18, 3.36], "O39": [5.63, 10.21, 2.39], "O48": [0.65, 8.43, 7.41], "O53": [0.63, 10.3, 2.38], "O56": [0.27, 0.27, 8.55], "O60": [1.13, 9.32, 4.94], "O68": [1.25, 7.82, 2.99], "O70": [5.98, 4.42, 4.9], "O71": [7.08, 6.51, 7.13], "Ti78": [0.74, 7.23, 4.79], "Ti85": [7.7, 7.65, 3.56], "Ti88": [8.96, 2.13, 3.03], "Ti96": [1.08, 3.67, 3.58], "Ti100": [7.36, -0.2, 2.02], "Ti104": [10.65, 1.88, 5.88], "Ti105": [2.05, 9.6, 3.39], "Cd108": [9.84, 10.08, 3.67]}}, {"charge": "−2", "unpaired_electrons": 0, "lowest_of_the_charges_tried_at_fermi_levels": "above 1.79 eV", "formation_energy_in_r2scan_ev": 10.18, "correction_included_in_hse06_ev": 0.02, "bonds_of_the_added_Cd": "O at 2.20, O at 2.24, O at 2.24, O at 2.26, O at 2.26, O at 2.40 Å", "unpaired_electrons_tried_in_either_method": [0, 2], "starts": {"HSE06": 2, "r²SCAN": 12}, "largest_force_ev_per_angstrom": 0.015, "relaxed_positions_of_atoms_that_moved_over_0.15_angstrom": {"O1": [7.67, 6.76, 1.72], "O2": [7.96, 8.42, 5.29], "O7": [0.72, 2.26, 2.47], "O8": [8.33, 2.89, 4.76], "O9": [9.75, 10.44, 5.91], "O10": [10.13, 1.25, 4.22], "O13": [8.14, 4.83, 10.67], "O17": [9.83, 7.78, 3.65], "O22": [8.04, 9.32, 2.57], "O26": [7.36, 1.21, 3.34], "O48": [0.6, 8.45, 7.45], "O53": [0.64, 10.27, 2.38], "O54": [2.27, 7.13, 5.83], "O56": [0.27, 0.26, 8.59], "O60": [1.1, 9.28, 4.9], "O70": [5.99, 4.41, 4.89], "O71": [7.07, 6.5, 7.12], "Ti78": [0.56, 7.34, 4.65], "Ti84": [3.94, 7.08, 5.2], "Ti88": [9.0, 2.13, 3.02], "Ti100": [7.38, -0.18, 2.01], "Ti104": [10.62, 1.88, 5.86], "Cd108": [9.85, 10.04, 3.68]}}]}